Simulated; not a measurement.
{"formula": "Fe23B6", "space_group": "Fm-3m", "property": "magnetocrystalline anisotropy and orbital moments", "method": {"name": "r²SCAN with spin–orbit coupling, by second variation with a local stand-in for r²SCAN's exchange–correlation kernel in the spins' response", "program": "dft", "known_error": "We haven't tested its orbital moments against measurements."}, "notes": ["Orbital moments are means over a site's atoms, within atomic spheres, in second variation, and positive where parallel to the atom's spin.", "The finest k-mesh has 125 points, with 168 empty bands and a smearing of 0.1 eV.", "An element's sites are numbered as they come in the structure.", "The remaining notes are on the crystal's structure and ground state.", "r²SCAN puts the magnetic metals Cr, Fe and Co too low in energy beside many of their compounds, so one that has been made can seem unstable, most of all where that element is among its competing phases.", "r²SCAN can give a metal moments that are too large, or that the real one lacks, and can choose the wrong order."], "structure": {"cell": {"a": 10.666}, "sites": [["Fe", "4a", 0, 0, 0], ["Fe", "8c", 0.25, 0.25, 0.25], ["Fe", "32f", 0.383, 0.383, 0.383], ["Fe", "48h", 0, 0.1719, 0.1719], ["B", "24e", 0.2748, 0, 0]], "relaxed_in": "r²SCAN", "starting_structure": "a calculated one from the Materials Project"}, "values": {"anisotropy_constant_MJ_per_m3": null, "spin_magnetisation_T": 2.22, "orbital_moments_μB": {"spins along a": {"Fe1": 0.048, "Fe2": 0.044, "Fe3": 0.045, "Fe4": 0.047}}}, "measured": ["Measured: saturation magnetisation 1.7 T (298 K)."], "ground_state": {"method": "r²SCAN", "program": "dft", "energy_above_hull_meV_per_atom": 33, "magnetic_order": "ferromagnetic"}, "notes_on_the_results": {"notes": ["Spin–orbit coupling is added to the collinear state by second variation. In r²SCAN the spin moments within atomic spheres are Fe1 3.01, Fe2 3.09, Fe3 2.42, Fe4 2.65, B −0.22 μB.", "The crystal and its order are cubic, so to second order in the coupling no direction is favoured. The fourth-order constant that is left isn't calculated. In a metal it is usually some hundredths of a MJ/m³, but can be much more where an atom has a large orbital moment."]}, "run_times": {"this_property": ["r²SCAN single point with force-theorem magnetic anisotropy (29 atoms, 5×5×5 k-mesh, spin-polarised): 91 s on 16 vCPUs (Intel Xeon)."]}}